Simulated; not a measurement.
{"formula": "WGe2", "space_group": "Pnma", "property": "thermal expansion", "method": {"name": "the quasi-harmonic approximation to first order (Grüneisen's relation), by finite displacements in r²SCAN", "program": "The DFT code for the forces and stresses, with our own scripts for the phonons and their sums", "known_error": "In our test of r²SCAN on 24 metals, mostly elements, the mean coefficient near 300 K was typically 10% from the measured one, and nine in ten were within 27%, while along an axis r²SCAN and PBEsol differed by up to 7 × 10⁻⁶/K in seven metals, and by 17 in a layered one."}, "notes": ["The phonons are frozen waves at 2 special wavevectors, in supercells of up to 24 atoms, with the crystal pulled and pushed by up to 0.8%.", "The modes and the stiffness are kept as at 0 K, so above 300 K a real crystal's coefficient usually rises further than these do.", "The full quasi-harmonic approximation, which lets the crystal soften as it swells and here, as a simplification, takes each frequency as a straight line in the strain, is no surer than the first order.", "In our test, a finer set of wavevectors typically moved the Grüneisen parameter of a group of modes by under 0.1, but by up to 0.4, and its mean frequency by up to 6%.", "The listed modes are at the volume of 0 K, and their Grüneisen parameters are for pressure from all sides. A single mode's is less sure than a group's, above all at a low frequency.", "In a metal the axes are much less sure than their mean.", "Left out are defects, melting and other changes of phase, and any anharmonicity beyond the modes' shift with strain.", "A mean coefficient is over the directions, and at one temperature unless a range is named. The bulk moduli are Reuss's bound. Those at 0 and 300 K are the static lattice's at those temperatures' volumes, so they have only the softening that comes from swelling. The modes are grouped by frequency, and their Grüneisen parameters are weighted by heat capacity. Those, the thermal pressures and any compliances are at the volume of 0 K with zero-point motion, and the mean coefficient is the thermal pressure over three times the modulus there.", "Wavevectors q are in the reciprocal axes of the conventional cell.", "The values leave out spin–orbit coupling."], "caution": "The crystal's structure or ground state is in some doubt; see the notes after the results.", "structure": {"cell": {"a": 6.377, "b": 3.466, "c": 8.539}, "sites": [["W", "4c", 0.2486, 0.25, 0.1706], ["Ge", "4c", 0.0645, 0.25, 0.8685], ["Ge", "4c", 0.1337, 0.25, 0.4598]], "relaxed_in": "r²SCAN", "starting_structure": "a calculated one from the Materials Project"}, "values": {"mean_linear_expansion_at_300_K_1e-6_per_K": 7.3, "expansion_by_axis_at_300_K_1e-6_per_K": {"a": 7.9, "b": 6.0, "c": 8.0}, "thermal_pressure_by_axis_at_300_K_MPa_per_K": {"a": 3.9, "b": 3.5, "c": 4.6}, "compliances_at_0_K_per_TPa": {"S11": 3.65, "S22": 3.78, "S33": 2.85, "S12": -0.96, "S13": -0.61, "S23": -0.8}, "mean_linear_expansion_by_temperature_1e-6_per_K": {"100 K": 4.4, "200 K": 6.7, "300 K": 7.3, "400 K": 7.5, "500 K": 7.7, "700 K": 7.8, "1000 K": 7.8, "1300 K": 7.9}, "mean_linear_expansion_from_300_to_1000_K_1e-6_per_K": 7.7, "fully_quasi_harmonic_expansion_at_300_K_1e-6_per_K": 7.6, "mean_gruneisen_parameter_at_300_K": 1.61, "mean_frequency_by_third_of_the_modes_cm-1": {"lowest": 124, "middle": 184, "highest": 253}, "gruneisen_parameter_by_third_of_the_modes": {"lowest": 1.4, "middle": 1.8, "highest": 1.7}, "part_of_mean_expansion_by_third_of_the_modes_1e-6_per_K": {"lowest": 2.2, "middle": 2.7, "highest": 2.4}, "thermal_pressure_at_300_K_MPa_per_K": 4.0, "zero_point_swelling_percent_of_volume": 0.32, "volume_at_300_K_Å3_per_atom": 15.85, "density_at_300_K_g_per_cm3": 11.49, "static_bulk_modulus_GPa": 183, "bulk_modulus_at_0_K_GPa": 181, "bulk_modulus_at_300_K_GPa": 177, "heat_capacity_at_constant_pressure_at_300_K_J_per_K_mol_atoms": 23.5, "specific_heat_at_300_K_J_per_g_K": 0.215, "electrons_part_of_heat_capacity_J_per_K_mol_atoms": 0.1, "calculated_wavevectors": [{"at": "q = (0, 0, 1/2)", "percent_of_zone": 50.0, "modes_as_cm-1_and_gruneisen_parameter": [[63, 1.3], [63, 1.3], [64, 1.1], [64, 1.1], [106, 1.6], [106, 1.6], [132, 1.8], [132, 1.8], [133, 1.2], [133, 1.2], [157, 1.4], [157, 1.4], [168, 1.9], [168, 1.9], [173, 1.85], [173, 1.85], [176, 1.78], [176, 1.78], [189, 1.86], [189, 1.86], [200, 1.73], [200, 1.73], [200, 1.91], [200, 1.91], [206, 1.94], [206, 1.94], [235, 1.78], [235, 1.78], [248, 1.57], [248, 1.57], [249, 1.68], [249, 1.68], [278, 1.47], [278, 1.47], [282, 1.59], [282, 1.59]]}, {"at": "q = (0, 1/2, 1/2)", "percent_of_zone": 50.0, "modes_as_cm-1_and_gruneisen_parameter": [[119, 1.0], [119, 1.0], [132, 1.8], [132, 1.8], [137, 1.3], [137, 1.3], [142, 1.2], [142, 1.2], [148, 1.7], [148, 1.7], [150, 1.4], [150, 1.4], [167, 1.6], [167, 1.6], [171, 1.78], [171, 1.78], [175, 1.44], [175, 1.44], [185, 1.81], [185, 1.81], [196, 1.79], [196, 1.79], [205, 1.76], [205, 1.76], [229, 1.86], [229, 1.86], [230, 1.92], [230, 1.92], [253, 1.68], [253, 1.68], [258, 1.52], [258, 1.52], [281, 1.62], [281, 1.62], [283, 1.73], [283, 1.73]]}]}, "measured": ["Measured on WGe2 (MoSi2 type, I4/mmm): density 12.1 g/cm³ (X-ray density, Ge-rich limit of homogeneity range, X-ray powder diffraction)."], "ground_state": {"method": "r²SCAN", "program": "dft", "energy_above_hull_meV_per_atom": 69, "magnetic_order": "none"}, "notes_on_the_results": {"notes": ["The wavevectors were chosen by the learned potentials PET-OMAD and PET-MAD, which give 7.7 and 8.4 × 10⁻⁶/K for the mean coefficient at 300 K, on structures that the potentials relaxed and DFT didn't. In our tests such a set typically missed a denser one's mean coefficient by 1%, and one time in ten by 4%, and an axis by three times as much.", "No mode at these wavevectors has a negative Grüneisen parameter.", "In DFT the crystal has no imaginary mode at the wavevectors that were calculated for these numbers, near the volume that zero-point motion gives it. The electrons are smeared by 0.25 eV, which can hide an instability that comes from states near the Fermi level. The crystal is stable throughout the zone in the learned potentials PET-OMAD, PET-MAD and PET-OMat, on structures that the potentials relaxed and DFT didn't.", "A separate calculation of its harmonic spectrum, by frozen waves, found no imaginary mode at its own wavevectors.", "The remaining notes are on the crystal's structure and ground state.", "Learned potentials relaxed some other structures of this formula and put them higher, and DFT didn't calculate them, so one may still be lower."]}, "run_times": {"this_property": ["The learned potential PET-OMAD, relaxation, and quasi-harmonic phonons in supercells (12-atom unit cell): 2.2 min on 4 vCPUs (AMD EPYC).", "The learned potential PET-MAD, relaxation, and quasi-harmonic phonons in supercells (12-atom unit cell): 3.5 min on 4 vCPUs (AMD EPYC).", "The learned potential PET-OMat, relaxation, and quasi-harmonic phonons in supercells (12-atom unit cell): 2.2 min on 4 vCPUs (AMD EPYC).", "r²SCAN single point, 28 runs (12 atoms, 320 k-points): 26 to 35 s each on 4 vCPUs (AMD EPYC), summing to 14 min.", "r²SCAN single point, 66 runs (24 atoms, 72 k-points): 22 to 33 s each on 16 vCPUs (AMD EPYC), summing to 29 min.", "Together these used 9.2 vCPU-hours."]}}